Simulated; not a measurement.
{"reaction": "[Ce(H₂O)₈]³⁺ + C₆H₈N₃O₂⁻ ⇌ [Ce(C₆H₈N₃O₂)(H₂O)₇]²⁺ + H₂O", "what": "Binding of C₆H₈N₃O₂⁻, to give Ce(III) with 1 × L-histidinate, at a net charge of +2", "ligand": {"name": "L-histidinate", "as_a_neutral_molecule": "C₆H₉N₃O₂", "SMILES_without_its_movable_protons,_and_with_its_donors_numbered": "[NH2:1][C@@H](Cc1c[n-:5]c[n:4]1)C([O-:2])=[O:3]"}, "about": "An equilibrium in water at 25 °C and infinite dilution, of the sort that decides what wet etches, cleans and polishes dissolve and keep in solution. A complex here has one central atom, and is given in its lowest form found, with whatever number of bound waters that has. Ions and ligands are crossed to fill series, so many of these species would really precipitate, polymerise or react further, or form too slowly to be seen, and none of that is considered.", "series": ["Binding of C₆H₈N₃O₂⁻, to give M(III) with 1 × L-histidinate, at a net charge of +2", "Binding of L, with a charge of −1, to give Ce(III) with 1 × L, at a net charge of +2", "Binding of C₆H₈N₃O₂⁻, to give Ce(III) with n × L-histidinate, at a net charge of +3 − n"], "method": {"solvent": "There are two models of the water, both inside a continuum. The fuller one gives each solute 12 explicit outer waters, beyond any that are bound to its centre. The other has no outer waters. The continuum has no hydrogen bonds, and hydrates small or highly charged ions too weakly, so without outer waters a reaction that neutralises charge is often too favourable by many powers of ten.", "structures": "The learned potential OrbMol-v2, with a cheap continuum and corrections from DFT, searched the number of bound waters, the donors, the protons' places, the shape and the conformation. The lowest forms were then relaxed in B3LYP-D4 by PySCF, in C-PCM water with SMD's radii, with def2-SVP on H to F, def2-TZVP on heavier atoms (less the main groups' f functions), and diffuse functions on N, chalcogens and halogens. They were ranked by their free energy in ωB97M-V, the main method, less 8 kJ/mol for each bound water, which is our estimate of its gain from outer waters. The lowest was given outer waters, as were any close second and any likely form with one or two more bound waters, which may last only among outer ones. The lowest of those was then taken, by that method and the potential's vibrations, or by DFT's own where those were in doubt. It's used in every method. The model with no outer waters uses the form from which that cluster was begun, which needn't be its own lowest. Except under its clusters, a species is described below as it is with no outer waters.", "outer_waters": "The learned potential searched about 250 arrangements of the outer waters on that form, and B3LYP-D4 relaxed the whole of the likeliest cluster in which the solute keeps its protons and ligands. Its vibrations are from one-sided differences of DFT's forces, less the potential's estimate of their anharmonic error. A solute X has the chemical potential of X(H₂O)₁₂, less that of (H₂O)₁₂ at a twelfth of the liquid's concentration. One minimum so stands for the liquid's many arrangements. Bound waters may come off as it relaxes, which leaves more than 12 outer ones, and those further ones are subtracted at water's own chemical potential. The solute's conformation isn't searched again among the waters, so it may keep an inner hydrogen bond that they would really open. A free ligand, or an ion with only water's ligands, usually has the mean of two or three independent searches. Any CCSD(T) value with outer waters is ωB97M-V's, plus what CCSD(T) changes in the reaction without them, in which each proton is for this counted as H₃O⁺ less H₂O. There is none if a species has another form among the waters.", "free_energies": "All methods share the terms for nuclear motion: a rigid rotor with B3LYP-D4's unscaled harmonic vibrations, from differences of its forces, with Grimme's free-rotor entropy for modes under about 100 cm⁻¹. Small imaginary wavenumbers, which waters' nearly free turns often give, count as real. The terms include the spin's multiplicity and the symmetry number, which for a complex and its clusters is that of its donors on the nearest ideal polyhedron, halved if it's chiral and its ligand isn't. A linear complex has the whole molecule's, if that is larger. Other forms, conformers and orbital degeneracy aren't counted. Solutes are at 1 mol/L, and water is the pure liquid.", "stand_ins": "So it searched again, with a closed-shell element standing in for the centre, for the forms and outer waters of [Ce(H₂O)₈]³⁺, and for the forms and outer waters of [Ce(C₆H₈N₃O₂)(H₂O)₇]²⁺. DFT relaxed both results with the real element, and the second was taken if it was clearly lower or a new form.", "energies": "Final energies are single points by PySCF, in the def2-TZVPD basis with density fitting, in SMD's continuum of water at 25 °C, with SMD18's radii for Br and I and at least 2 Å for each metal. Elements past Kr have def2's scalar-relativistic core potentials, and there is no other relativity, no spin–orbit coupling and no counterpoise correction. The second continuum is C-PCM, with 1.2 times the van der Waals radii (1.32 Å for H, and at least 2.4 Å for metals) and no surface tensions. The values in a vacuum are on the same structures. There most ions with two or more negative charges don't bind their last electrons, which only the basis holds in. Ce has def2-TZVP, with no diffuse functions. Open shells are unrestricted. Several fillings of the centre's open shell were tried where its levels lie close. ", "water": "With outer waters, a water molecule's chemical potential is the step from (H₂O)₁₂ to (H₂O)₁₃, by the means of about 16 searches of each. Without them, it's that of one molecule in the continuum, at 55.34 mol/L.", "properties": "Charges, spins and Wiberg's bond orders are of ωB97M-V's orbitals in SMD, in intrinsic atomic orbitals that are built on the free atoms' Hartree–Fock orbitals. The frontier levels are that calculation's too, where the lowest empty one is often a diffuse state, and the dipole is about the centre of mass.", "tests": "Of 464 species that were searched again with twice the starts, 13 came out over 14 kJ/mol lower with outer waters, which is 2.5 powers of ten in a constant, and 13 as much higher. The largest fall was 25 kJ/mol. Of 925 searches of outer waters on ions that had several, 1 ended over 25 kJ/mol above their middle one, or the lower of two. Such a stray is left out, but wouldn't be noticed in a complex with a ligand, which nearly always has only one. In 189 reactions with no outer waters, ωB97M-V/def2-QZVPPD was 2.9 kJ/mol from the main method on average (4.2% of their free energies' mean size). In 189 reactions with no outer waters, ωB97M-V by Psi4 was 0.9 kJ/mol from the main method on average (1.3% of their free energies' mean size).", "runs": "The runs below include those on rival forms, whose warnings needn't apply to the forms that are used."}, "results": [{"model": "with 12 outer waters", "equation": "[Ce(H₂O)₈]³⁺ + C₆H₈N₃O₂⁻ ⇌ [Ce(C₆H₈N₃O₂)(H₂O)₇]²⁺ + H₂O", "known_error": "Against 553 binding constants that were measured, or follow from measured constants, ωB97M-V's values with 12 outer waters were 2.5 powers of ten off on average (50% of their mean size), with a mean error of +1.8. The other methods' average misses were: PBE0-D3(BJ) 3.3, r²SCAN-D4 2.9, CCSD(T) 2.5 (on 131). Between like-charged cases that differ only in the ion or the ligand, the 2741 changes were off by 67% of their measured mean size, and 92% of the 1754 of a power of ten or more had the right sign. Within one oxidation state, the 2708 changes were off by 67% of their measured mean size, and 92% of the 1736 of a power of ten or more had the right sign. The check of ωB97M-V, whose marks were 2 powers of ten, 50% and 85%, was missed. For the 80 with a ligand that we class, like this one, as binding by three or more donors, the mean error was +6.2, with a standard deviation of 4.0. For the 51 with this case's charges, the mean error was +0.3, with a standard deviation of 2.1. For the 12 with this ion, the mean error was +1.8, with a standard deviation of 2.0. For the 4 with this ligand, the mean error was +4.6.", "scatter": "Independent searches of one solute's outer waters scatter by about 6 kJ/mol, which here is a standard deviation of about 1.4 in the value.", "log₁₀ K of binding": {"ωB97M-V": 4.7, "PBE0-D3(BJ)": 4.4, "r²SCAN-D4": 4.5}, "agreement": "The 3 methods agree in sign, and span 0.3, or 6% of ωB97M-V's value. They share the structures and the model of the water, whose errors aren't in that spread."}, {"model": "with no outer waters", "equation": "[Ce(H₂O)₈]³⁺ + C₆H₈N₃O₂⁻ ⇌ [Ce(C₆H₈N₃O₂)(H₂O)₇]²⁺ + H₂O", "known_error": "Against 553 binding constants that were measured, or follow from measured constants, ωB97M-V's values with no outer waters were 9.3 powers of ten off on average (185% of their mean size), with a mean error of +9.3. The other methods' average misses were: PBE0-D3(BJ) 10.0, r²SCAN-D4 10.1, LC-ωPBE-D3(BJ) 10.4, CCSD(T) 9.1 (on 188). Between like-charged cases that differ only in the ion or the ligand, the 2741 changes were off by 121% of their measured mean size, and 93% of the 1754 of a power of ten or more had the right sign. Within one oxidation state, the 2708 changes were off by 120% of their measured mean size, and 93% of the 1736 of a power of ten or more had the right sign. The check of ωB97M-V, whose marks were 2 powers of ten, 50% and 85%, was missed. For the 80 with a ligand that we class, like this one, as binding by three or more donors, the mean error was +16.8, with a standard deviation of 9.9. For the 51 with this case's charges, the mean error was +10.5, with a standard deviation of 5.4. For the 12 with this ion, the mean error was +8.8, with a standard deviation of 4.4. For the 4 with this ligand, the mean error was +11.7.", "log₁₀ K of binding": {"ωB97M-V": 9.8, "PBE0-D3(BJ)": 10.5, "r²SCAN-D4": 11.1, "LC-ωPBE-D3(BJ)": 10.5}, "agreement": "The 4 methods agree in sign, and span 1.3, or 13% of ωB97M-V's value. They share the structures and the model of the water, whose errors aren't in that spread.", "in_another_continuum": {"ωB97M-V in C-PCM": 19.9}}], "free_energy's_parts_kJ_per_mol": {"ωB97M-V energy in a vacuum": -1236.7, "ωB97M-V SMD solvation": 1137.0, "B3LYP-D4 nuclear motion, with spin and symmetry": 43.6, "total with no outer waters": -56.1, "ωB97M-V change to the model with outer waters": 29.2, "total with 12 outer waters": -26.9}, "species": [{"species": "[Ce(H₂O)₈]³⁺", "spin": "doublet", "spins_tried": ["doublet"], "ωB97M-V_⟨S²⟩": 0.75, "coordination_number": 8, "shape": "square antiprismatic", "bonds_to_the_centre": [{"donor": "H₂O", "B3LYP-D4_lengths_Å": [2.553, 2.557, 2.558, 2.562, 2.57, 2.571, 2.587, 2.587], "ωB97M-V_bond_orders": [0.32, 0.32, 0.32, 0.32, 0.31, 0.31, 0.3, 0.3]}], "ωB97M-V_charges_e": {"Ce": 1.59, "H₂O, on average": 0.18}, "ωB97M-V_spin_on_the_centre": 1.0, "most_positive_proton": {"on": "O", "ωB97M-V_charge_e": 0.432, "B3LYP-D4_bond_length_Å": 0.971}, "ωB97M-V_levels_eV": {"highest filled": -9.406, "lowest empty": 0.148}, "ωB97M-V_dipole_D": 0.64, "ωB97M-V_SMD_solvation_energy_kJ_per_mol": -1853.2, "B3LYP-D4_zero_point_energy_kJ_per_mol": 493.0, "symmetry_number": 8, "searched": {"relaxations by the learned potential": 528, "constitutions ranked by DFT": 22, "forms that DFT began to relax": 13}, "other_forms": [{"form": "[Ce(H₂O)₉]³⁺", "spin": "doublet", "shape": "tricapped trigonal prismatic", "donors": {"H₂O": 9}, "free_energy_above_it_with_no_outer_waters_kJ_per_mol": {"ωB97M-V": -2.5, "PBE0-D3(BJ)": 3.0, "r²SCAN-D4": -5.6, "LC-ωPBE-D3(BJ)": 4.5}}, {"form": "[Ce(H₂O)₇]³⁺", "spin": "doublet", "shape": "capped octahedral", "donors": {"H₂O": 7}, "free_energy_above_it_with_no_outer_waters_kJ_per_mol": {"ωB97M-V": 10.2, "PBE0-D3(BJ)": 6.1, "r²SCAN-D4": 14.4, "LC-ωPBE-D3(BJ)": 4.2}}], "forms_compared_with_outer_waters": {"about": "Each is from its own search, and as DFT left it. ", "forms": [{"form": "[Ce(H₂O)₈]³⁺", "spin": "doublet", "shape": "square antiprismatic", "donors": {"H₂O": 8}}, {"form": "[Ce(H₂O)₉]³⁺", "spin": "doublet", "shape": "capped square antiprismatic", "donors": {"H₂O": 9}}]}, "its_clusters_with_outer_waters": [{"hydrogen_bonds_given_to_the_outer_waters": 15, "hydrogen_bonds_taken_from_them": 6, "ωB97M-V_charge_on_them_e": 0.63, "B3LYP-D4_bonds_to_the_centre_Å": {"H₂O": [2.527, 2.54, 2.597, 2.598, 2.6, 2.601, 2.615, 2.618]}, "ωB97M-V_chemical_potential_less_that_with_no_outer_waters_kJ_per_mol": -4.1}, {"hydrogen_bonds_given_to_the_outer_waters": 15, "hydrogen_bonds_taken_from_them": 2, "ωB97M-V_charge_on_them_e": 0.85, "B3LYP-D4_bonds_to_the_centre_Å": {"H₂O": [2.527, 2.531, 2.538, 2.554, 2.568, 2.568, 2.625, 2.665]}, "ωB97M-V_chemical_potential_less_that_with_no_outer_waters_kJ_per_mol": -20.2}]}, {"species": "C₆H₈N₃O₂⁻", "spin": "singlet", "the_ligands'_movable_protons_are_on": {"ring N (like atom 4)": 1}, "most_positive_proton": {"on": "N", "ωB97M-V_charge_e": 0.343, "B3LYP-D4_bond_length_Å": 1.027}, "ωB97M-V_most_negative_donor's_charge_e": -0.76, "ωB97M-V_levels_eV": {"highest filled": -8.426, "lowest empty": 1.103}, "ωB97M-V_dipole_D": 8.77, "ωB97M-V_SMD_solvation_energy_kJ_per_mol": -278.2, "B3LYP-D4_zero_point_energy_kJ_per_mol": 387.1, "symmetry_number": 1, "searched": {"relaxations by the learned potential": 440, "constitutions ranked by DFT": 8, "forms that DFT began to relax": 18}, "other_forms": [{"form": "C₆H₈N₃O₂⁻", "spin": "singlet", "the_ligands'_movable_protons_are_on": {"ring N (like atom 5)": 1}, "free_energy_above_it_with_no_outer_waters_kJ_per_mol": {"ωB97M-V": -2.7, "PBE0-D3(BJ)": -1.7, "r²SCAN-D4": -2.8, "LC-ωPBE-D3(BJ)": -2.7}}], "forms_compared_with_outer_waters": {"about": "Each is from its own search, and as DFT left it. Their free energies are by ωB97M-V and the learned potential's vibrations, and are unsure by about 10 kJ/mol. ", "forms": [{"form": "C₆H₈N₃O₂⁻", "spin": "singlet", "the_ligands'_movable_protons_are_on": {"ring N (like atom 4)": 1}, "free_energy_kJ_per_mol": 0}, {"form": "C₆H₈N₃O₂⁻", "spin": "singlet", "the_ligands'_movable_protons_are_on": {"ring N (like atom 5)": 1}, "free_energy_kJ_per_mol": 1}]}, "its_clusters_with_outer_waters": [{"hydrogen_bonds_given_to_the_outer_waters": 1, "hydrogen_bonds_taken_from_them": 7, "ωB97M-V_charge_on_them_e": -0.47, "ωB97M-V_chemical_potential_less_that_with_no_outer_waters_kJ_per_mol": -13.9}, {"hydrogen_bonds_given_to_the_outer_waters": 1, "hydrogen_bonds_taken_from_them": 8, "ωB97M-V_charge_on_them_e": -0.51, "ωB97M-V_chemical_potential_less_that_with_no_outer_waters_kJ_per_mol": -20.8}, {"hydrogen_bonds_given_to_the_outer_waters": 1, "hydrogen_bonds_taken_from_them": 7, "ωB97M-V_charge_on_them_e": -0.48, "ωB97M-V_chemical_potential_less_that_with_no_outer_waters_kJ_per_mol": -19.3}]}, {"species": "[Ce(C₆H₈N₃O₂)(H₂O)₇]²⁺", "spin": "doublet", "spins_tried": ["doublet"], "ωB97M-V_⟨S²⟩": 0.75, "coordination_number": 9, "shape": "tricapped trigonal prismatic", "bonds_to_the_centre": [{"donor": "carboxyl O of C₆H₈N₃O₂", "B3LYP-D4_lengths_Å": [2.461], "ωB97M-V_bond_orders": [0.42]}, {"donor": "amine N of C₆H₈N₃O₂", "B3LYP-D4_lengths_Å": [2.655], "ωB97M-V_bond_orders": [0.33]}, {"donor": "H₂O", "B3LYP-D4_lengths_Å": [2.558, 2.61, 2.622, 2.633, 2.633, 2.633, 2.666], "ωB97M-V_bond_orders": [0.33, 0.28, 0.28, 0.28, 0.27, 0.27, 0.25]}], "ωB97M-V_charges_e": {"Ce": 1.42, "C₆H₈N₃O₂": -0.4, "H₂O, on average": 0.14}, "ωB97M-V_spin_on_the_centre": 1.01, "the_ligands'_movable_protons_are_on": {"ring N (like atom 5)": 1}, "most_positive_proton": {"on": "O", "ωB97M-V_charge_e": 0.426, "B3LYP-D4_bond_length_Å": 0.97}, "ωB97M-V_levels_eV": {"highest filled": -8.857, "lowest empty": 0.28}, "ωB97M-V_dipole_D": 24.41, "ωB97M-V_SMD_solvation_energy_kJ_per_mol": -963.6, "B3LYP-D4_zero_point_energy_kJ_per_mol": 833.4, "symmetry_number": 1, "searched": {"relaxations by the learned potential": 408, "constitutions ranked by DFT": 64, "forms that DFT began to relax": 27}, "other_forms": [{"form": "[Ce(C₆H₈N₃O₂)(H₂O)₆]²⁺", "spin": "doublet", "shape": "tricapped trigonal prismatic", "donors": {"amine N of C₆H₈N₃O₂": 1, "ring N (like atom 4) of C₆H₈N₃O₂": 1, "carboxyl O of C₆H₈N₃O₂": 1, "H₂O": 6}, "the_ligands'_movable_protons_are_on": {"ring N (like atom 5)": 1}, "free_energy_above_it_with_no_outer_waters_kJ_per_mol": {"ωB97M-V": -10.1, "PBE0-D3(BJ)": -5.9, "r²SCAN-D4": -0.6, "LC-ωPBE-D3(BJ)": -12.2}}, {"form": "[Ce(C₆H₈N₃O₂)(H₂O)₅]²⁺", "spin": "doublet", "shape": "square antiprismatic", "donors": {"amine N of C₆H₈N₃O₂": 1, "ring N (like atom 4) of C₆H₈N₃O₂": 1, "carboxyl O of C₆H₈N₃O₂": 1, "H₂O": 5}, "the_ligands'_movable_protons_are_on": {"ring N (like atom 5)": 1}, "free_energy_above_it_with_no_outer_waters_kJ_per_mol": {"ωB97M-V": -10.0, "PBE0-D3(BJ)": -13.0, "r²SCAN-D4": 0.1, "LC-ωPBE-D3(BJ)": -20.5}}], "B3LYP-D4_harmonic_wavenumbers_cm⁻¹": "22 38 46 49 56 65 69 79 86 93 94 101 104 108 117 120 126 132 134 145 147 157 161 172 182 187 193 197 201 207 216 225 237 244 263 267 283 297 305 316 323 327 342 370 376 390 396 398 415 422 466 499 518 566 608 620 662 677 702 744 803 826 857 871 932 952 966 973 1024 1037 1083 1107 1149 1161 1234 1268 1280 1311 1358 1369 1379 1414 1438 1476 1528 1562 1564 1568 1574 1575 1580 1594 1611 1613 1628 2796 3055 3067 3128 3266 3280 3480 3550 3599 3751 3755 3757 3760 3761 3761 3816 3833 3835 3839 3841 3842 3842", "B3LYP-D4_atoms_Å": "Ce 0.000 0.000 0.000; N 0.695 -1.402 -2.145; C 0.982 -2.804 -1.813; C 2.393 -2.963 -1.199; C 3.494 -2.427 -2.057; C 4.326 -3.090 -2.933; N 5.140 -2.124 -3.482; C 4.796 -0.930 -2.948; N 3.804 -1.077 -2.083; C -0.043 -3.296 -0.777; O -0.512 -2.407 0.014; O -0.322 -4.509 -0.728; H -0.132 -1.352 -2.744; H 1.461 -0.997 -2.687; H 0.915 -3.452 -2.702; H 2.417 -2.451 -0.225; H 2.559 -4.034 -1.016; H 4.409 -4.140 -3.199; H 5.289 0.005 -3.210; O -1.814 1.866 0.396; O 1.588 -1.020 1.836; O 0.042 1.590 -2.084; O -2.200 -0.480 -1.364; O 2.393 0.657 -0.621; O 0.788 1.964 1.622; O -1.414 -0.538 2.127; H -2.562 -1.346 -1.116; H -2.222 2.283 -0.379; H 2.524 -0.796 1.711; H -0.467 2.410 -1.986; H 1.354 1.622 2.332; H 2.933 0.984 0.113; H -1.537 0.186 2.761; H -1.127 -1.299 2.657; H 5.880 -2.280 -4.163; H 0.965 1.873 -2.193; H -1.413 2.593 0.900; H -2.937 0.143 -1.266; H 1.326 2.639 1.179; H 1.382 -0.756 2.746; H 2.984 0.028 -1.160", "forms_compared_with_outer_waters": {"about": "Each is from its own search, and as DFT left it. Their free energies are by ωB97M-V and the learned potential's vibrations, and are unsure by about 10 kJ/mol. ", "forms": [{"form": "[Ce(C₆H₈N₃O₂)(H₂O)₇]²⁺", "spin": "doublet", "shape": "tricapped trigonal prismatic", "donors": {"amine N of C₆H₈N₃O₂": 1, "carboxyl O of C₆H₈N₃O₂": 1, "H₂O": 7}, "the_ligands'_movable_protons_are_on": {"ring N (like atom 5)": 1}, "free_energy_kJ_per_mol": 0}, {"form": "[Ce(C₆H₈N₃O₂)(H₂O)₆]²⁺", "spin": "doublet", "shape": "tricapped trigonal prismatic", "donors": {"amine N of C₆H₈N₃O₂": 1, "ring N (like atom 4) of C₆H₈N₃O₂": 1, "carboxyl O of C₆H₈N₃O₂": 1, "H₂O": 6}, "the_ligands'_movable_protons_are_on": {"ring N (like atom 5)": 1}, "free_energy_kJ_per_mol": 16}]}, "its_clusters_with_outer_waters": [{"hydrogen_bonds_given_to_the_outer_waters": 11, "hydrogen_bonds_taken_from_them": 5, "ωB97M-V_charge_on_them_e": 0.34, "B3LYP-D4_bonds_to_the_centre_Å": {"carboxyl O of C₆H₈N₃O₂": [2.495], "amine N of C₆H₈N₃O₂": [2.678], "H₂O": [2.528, 2.594, 2.606, 2.64, 2.645, 2.687, 2.709]}, "ωB97M-V_chemical_potential_less_that_with_no_outer_waters_kJ_per_mol": -10.0}], "the_first_cluster's_B3LYP-D4_atoms_Å": "Ce 0.000 0.000 0.000; N 0.276 -1.100 -2.425; C 0.363 -2.565 -2.454; C 1.822 -3.066 -2.308; C 2.769 -2.438 -3.279; C 3.246 -2.908 -4.482; N 4.058 -1.911 -4.977; C 4.055 -0.887 -4.091; N 3.285 -1.172 -3.054; C -0.440 -3.144 -1.285; O -0.470 -2.441 -0.217; O -0.971 -4.267 -1.405; H -0.621 -0.806 -2.816; H 1.002 -0.686 -3.011; H -0.050 -2.975 -3.390; H 2.170 -2.858 -1.285; H 1.816 -4.156 -2.445; H 3.086 -3.844 -5.012; H 4.623 0.030 -4.241; O -1.452 2.103 0.830; O 1.424 -1.183 1.889; O 0.239 1.861 -1.808; O -2.219 -0.179 -1.198; O 2.506 -0.143 -0.655; O 1.439 1.907 1.278; O -1.607 -0.614 2.003; H -2.883 -0.888 -1.003; H -2.430 2.176 0.712; H 2.317 -1.164 1.508; H 0.262 2.737 -1.368; H 1.505 1.644 2.223; H 3.059 0.637 -0.444; H -1.456 -0.007 2.759; H -1.469 -1.542 2.310; H 4.581 -1.941 -5.850; H 1.068 1.805 -2.308; H -1.061 2.921 0.464; H -2.723 0.599 -1.536; H 2.366 2.002 0.958; H 1.460 -0.575 2.662; H 2.827 -0.460 -1.550; O -4.310 -0.341 1.650; H -3.344 -0.461 1.840; H -4.771 -0.543 2.478; O -3.144 -4.476 0.264; H -2.362 -4.491 -0.341; H -2.742 -4.239 1.122; O -3.699 1.974 -2.042; H -3.135 2.714 -2.312; H -3.974 2.183 -1.119; O -0.184 6.502 0.963; H 0.374 6.753 1.716; H -1.091 6.556 1.304; O 2.863 4.350 -1.388; H 1.952 4.312 -1.011; H 2.750 4.213 -2.341; O 3.829 2.210 -0.022; H 4.685 2.393 0.391; H 3.591 3.009 -0.561; O 1.316 0.809 3.806; H 0.395 1.139 3.934; H 1.812 1.032 4.608; O -1.328 -3.305 2.178; H -0.931 -3.126 1.284; H -0.638 -3.753 2.689; O -4.144 -2.005 -0.574; H -3.812 -2.885 -0.275; H -4.365 -1.523 0.253; O -4.184 2.172 0.645; H -4.670 2.831 1.163; H -4.365 1.292 1.064; O -1.234 1.646 3.529; H -1.926 2.061 4.064; H -1.323 2.006 2.613; O 0.423 4.043 -0.071; H 0.828 3.477 0.626; H 0.205 4.916 0.337"}], "run_times": ["a search by a learned potential (OrbMol-v2, with a cheap continuum), with single points by B3LYP-D4 in C-PCM water in PySCF, 2 runs (3 to 31 atoms): 18 to 640 s each on 8 vCPUs (AMD EPYC).", "relaxation of the likeliest forms by B3LYP-D4 in C-PCM water, in PySCF, 3 runs (28 to 31 atoms): 551 to 1,688 s each on 16 vCPUs (Intel Xeon).", "a search by a learned potential (OrbMol-v2, with a cheap continuum), with single points and forces by B3LYP-D4 in C-PCM water in PySCF (31 atoms): 680 s on 8 vCPUs (AMD EPYC).", "a search by a learned potential (OrbMol-v2, with a cheap continuum and a closed-shell stand-in for the centre), with single points by B3LYP-D4 in C-PCM water in PySCF (28 atoms): 506 s on 8 vCPUs (AMD EPYC).", "a search by a learned potential (OrbMol-v2, with a cheap continuum and a closed-shell stand-in for the centre), with single points and forces by B3LYP-D4 in C-PCM water in PySCF (28 atoms): 740 s on 8 vCPUs (AMD EPYC).", "relaxation of the likeliest forms by B3LYP-D4 in C-PCM water, in PySCF, 3 runs (19 atoms): 372 to 597 s each on 8 vCPUs (AMD EPYC).", "relaxation of the likeliest forms by B3LYP-D4 in C-PCM water, in PySCF (3 atoms): 17 s on 4 vCPUs (AMD EPYC).", "vibrations by B3LYP-D4 in C-PCM water, in PySCF (3 atoms): 5 s on 4 vCPUs (AMD EPYC).", "def2-TZVPD single points in PySCF, in four functionals in SMD water, and in ωB97M-V also in C-PCM and a vacuum, 8 runs (3 to 25 atoms): 11 to 1,155 s each on 4 vCPUs (AMD EPYC, Intel Xeon).", "def2-TZVPD single points in PySCF, in four functionals in SMD water, and in ωB97M-V also in C-PCM and a vacuum, 4 runs (28 to 32 atoms): 748 to 2,484 s each on 8 vCPUs (AMD EPYC, Intel Xeon).", "vibrations by B3LYP-D4 in C-PCM water, in PySCF, 9 runs (28 to 41 atoms): 1,016 to 2,653 s each on 32 vCPUs (AMD EPYC, Intel Xeon).", "vibrations by B3LYP-D4 in C-PCM water, in PySCF, 4 runs (19 to 25 atoms): 224 to 1,107 s each on 16 vCPUs (AMD EPYC).", "a search of outer waters by a learned potential (OrbMol-v2, with a cheap continuum), 12 runs (55 to 77 atoms): 767 to 2,015 s each on 32 vCPUs (AMD EPYC, Intel Xeon).", "relaxation with outer waters by B3LYP-D4 in C-PCM water, in PySCF, 12 runs (61 to 77 atoms): 1,302 to 9,174 s each on 32 vCPUs (AMD EPYC, Intel Xeon).", "a search of outer waters by a learned potential (OrbMol-v2, with a cheap continuum), with a closed-shell stand-in for the centre, 6 runs (61 to 77 atoms): 1,698 to 3,867 s each on 32 vCPUs (AMD EPYC, Intel Xeon).", "def2-TZVPD single points in PySCF, in three functionals in SMD water, 10 runs (55 to 64 atoms): 621 to 1,954 s each on 32 vCPUs (AMD EPYC, Intel Xeon).", "vibrations with outer waters by B3LYP-D4 in C-PCM water, in PySCF, 28 runs (55 to 77 atoms): 1,810 to 5,961 s each on 32 vCPUs (AMD EPYC, Intel Xeon).", "a search by a learned potential (OrbMol-v2, with a cheap continuum), with single points by B3LYP-D4 in C-PCM water in PySCF (19 atoms): 250 s on 16 vCPUs (AMD EPYC).", "a search by a learned potential (OrbMol-v2, with a cheap continuum), with single points and forces by B3LYP-D4 in C-PCM water in PySCF, 2 runs (19 to 44 atoms): 260 to 3,758 s each on 16 vCPUs (AMD EPYC, Intel Xeon).", "relaxation with outer waters by B3LYP-D4 in C-PCM water, in PySCF, 6 runs (55 atoms): 852 to 1,252 s each on 16 vCPUs (AMD EPYC, Intel Xeon).", "a search by a learned potential, with no result as it passed its time limit: 5,404 s on 16 vCPUs (AMD EPYC).", "a search by a learned potential (OrbMol-v2, with a cheap continuum), with single points and forces by B3LYP-D4 in C-PCM water in PySCF (44 atoms): 3,630 s on 32 vCPUs (Intel Xeon).", "relaxation of the likeliest forms by B3LYP-D4 in C-PCM water, in PySCF, 3 runs (44 atoms): 4,658 to 5,385 s each on 32 vCPUs (AMD EPYC, Intel Xeon).", "a search by a learned potential (OrbMol-v2, with a cheap continuum and a closed-shell stand-in for the centre), with single points and forces by B3LYP-D4 in C-PCM water in PySCF (44 atoms): 4,169 s on 16 vCPUs (AMD EPYC).", "def2-TZVPD single points in PySCF, in four functionals in SMD water, and in ωB97M-V also in C-PCM and a vacuum, 7 runs (35 to 44 atoms): 1,555 to 3,417 s each on 16 vCPUs (AMD EPYC, Intel Xeon).", "def2-TZVPD single points in PySCF, in three functionals in SMD water, 2 runs (74 to 77 atoms): 2,027 to 2,121 s each on 60 vCPUs (AMD EPYC, Intel Xeon)."]}